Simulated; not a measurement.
{"formula": "BaCu6Te6S", "space_group": "P2", "property": "orbital make-up of the electronic states", "method": {"name": "r²SCAN, with Löwdin's projections of the states", "program": "our DFT code", "known_error": "In our tests on 61 crystals, our DFT code and VASP agreed within 0.05 eV on a centre and 1 point on a share nine times in ten, but another choice of orbitals often changes a share by 10 to 60% of itself, and typically moves a centre by 0.1 eV, or by 0.3 for an early metal's d and 0.7 for a metal's p."}, "notes": ["Our DFT code projects the states on free atoms' orbitals, made orthogonal by Löwdin's method, and our own script averages over energy, so counts and shares are approximate.", "A shell's centre is the mean energy of the middle 80% of its filled states, over all its element's atoms, and its marks are the means around their 10% and 90% points. Its count includes its share of the bonds, so a formally empty shell has one too.", "Energies are from the Fermi level, and states are counted down to −12 eV, or −17 for Ba 5p, Te 5s, Te 5p and S 3p. A shell may have gaps between its marks, so its centre is a mean and needn't be a level. Weight in a distant band can pull a mark far out, and the centre too.", "Densities of states are of both spins, and are converged to about 5%, except beside narrow peaks and in dips. Those at the Fermi level are averaged over about 0.1 eV, so beside a steep edge they take in its tail.", "The rest of the states lies in shells that aren't named, such as most elements' outer s, or in no orbital, as between the atoms. Most metals' empty p shells aren't projected on, so their neighbours' counts and shares take in part of that weight.", "The empty d shell of Ba is projected on for the shares, and not for the counts.", "The d shell of Ba is wide enough to take in part of the neighbours' states, so its weight at the Fermi level can be too high.", "These states are calculated without spin–orbit coupling, which would split Ba 5p and Te 5p.", "The remaining notes are on the crystal's structure and ground state.", "r²SCAN puts Cu's and Ag's filled d levels too high, so such a compound's gap is typically 0.6 to 1.1 eV too narrow, and can close."], "structure": {"cell": {"a": 6.897, "b": 6.919, "c": 6.986, "beta": 90.81}, "sites": [["Ba", "1a", 0, 0, 0], ["Cu", "2e", 0.2928, 0.3095, 0.6936], ["Cu", "2e", 0.315, 0.3144, 0.3132], ["Cu", "2e", 0.3113, 0.6949, 0.6967], ["Te", "1c", 0.5, 0.206, 0], ["Te", "1c", 0.5, 0.798, 0], ["Te", "2e", 0.0079, 0.5026, 0.2035], ["Te", "2e", 0.206, 0.9989, 0.5015], ["S", "1d", 0.5, 0.5106, 0.5]], "relaxed_in": "r²SCAN", "starting_structure": "a calculated one from the Materials Project"}, "values": {"filled_shells": {"Ba 5p": {"electrons_per_atom": 6.0, "centre_eV": -14.07, "lower_mark_eV": -14.2, "upper_mark_eV": -13.2}, "Cu 3d": {"electrons_per_atom": 9.8, "centre_eV": -2.74, "lower_mark_eV": -4.1, "upper_mark_eV": -1.6}, "Te 5s": {"electrons_per_atom": 1.8, "centre_eV": -11.9, "lower_mark_eV": -13.2, "upper_mark_eV": -8.1}, "Te 5p": {"electrons_per_atom": 4.6, "centre_eV": -3.53, "lower_mark_eV": -5.7, "upper_mark_eV": -1.0}, "S 3p": {"electrons_per_atom": 5.0, "centre_eV": -4.53, "lower_mark_eV": -6.5, "upper_mark_eV": -0.8}}, "states_at_the_fermi_level_per_eV_per_atom": 0.032, "mean_states_per_eV_per_atom_in_ranges_from_the_fermi_level": {"−1.5 to 0 eV": 0.59, "−0.3 to 0 eV": 0.11, "0 to 0.3 eV": 0.088, "0 to 1.5 eV": 0.22}, "shares_at_the_fermi_level_percent": {"Te 5p": 51, "Cu 3d": 28, "S 3p": 12, "Te 5s": 3, "Ba 5d": 1, "the rest": 5}, "states_at_the_fermi_level_per_eV_per_atom_of_its_element": {"Ba 5d": 0.003, "Cu 3d": 0.021, "Te 5s": 0.002, "Te 5p": 0.039, "S 3p": 0.055}}, "ground_state": {"method": "r²SCAN", "program": "our DFT code", "energy_above_hull_meV_per_atom": 21, "magnetic_order": "none"}, "notes_on_the_results": {"notes": ["Within 1.5 eV of the Fermi level the density of states, per eV and atom and averaged over about 0.1 eV, is highest (0.98) at −1.10 eV. Within 1.5 eV of the Fermi level it is lowest (0.024) at +0.05 eV."]}, "run_times": {"this_property": ["Our DFT code, r²SCAN single point with density of states, 2 runs (14 atoms, 5×5×5 k-mesh, 10×10×10 k-mesh for the density of states): 2.4 min each on 16 vCPUs (AMD EPYC).", "Of these, the runs added for the analysis of the shells (methods run: r²SCAN) used 39 vCPU-minutes.", "Of these, the runs added for the analysis of the Fermi level (methods run: r²SCAN) used 38 vCPU-minutes.", "A calculation may also rest on runs that weren't added for it."]}}